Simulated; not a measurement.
{"formula": "CaMg6MnO8", "space_group": "P4/mmm", "property": "band gap", "method": {"name": "HSE06, without phonons or spin–orbit coupling", "program": "dft", "known_error": "In our tests on eight chalcogenides of divalent manganese, HSE06 missed the measured gap by 0.3 eV on average, and was about 1 eV too narrow in the one oxide."}, "notes": ["Excitations within a partly filled d shell can absorb light far below this gap.", "The remaining notes are on the crystal's structure and ground state.", "r²SCAN+U can choose the wrong magnetic order, or give one to a crystal that really has none."], "caution": "The crystal's structure or ground state is in some doubt; see the notes after the results.", "values": {"band_gap_eV": 3.94, "gap_type": null, "least_direct_gap_eV": null, "sizes_of_the_largest_moments_within_atomic_spheres_μB": {"Mn": 4.21}}, "structure": {"cell": {"a": 4.349, "c": 8.632}, "sites": [["Ca", "1a", 0, 0, 0], ["Mg", "1b", 0, 0, 0.5], ["Mg", "1d", 0.5, 0.5, 0.5], ["Mg", "4i", 0, 0.5, 0.2593], ["Mn", "1c", 0.5, 0.5, 0], ["O", "2e", 0, 0.5, 0.5], ["O", "2f", 0, 0.5, 0], ["O", "2g", 0, 0, 0.265], ["O", "2h", 0.5, 0.5, 0.2591]], "relaxed_in": "r²SCAN+U (U = 1.7 eV on Mn)", "starting_structure": "a calculated one from the Materials Project"}, "ground_state": {"method": "r²SCAN+U", "program": "dft", "energy_above_hull_meV_per_atom": 75, "band_gap_eV": 3.17, "magnetic_order": "antiferromagnetic"}, "notes_on_the_results": {"notes": ["Whether the gap is direct is left open, since the calculated cell, of 32 atoms, is nearly 16 copies of a smaller one, whose bands it folds together.", "The remaining notes are on the crystal's structure and ground state.", "Learned potentials relaxed some other structures of this formula and put them higher, and DFT didn't calculate them, so one may still be lower."]}, "run_times": {"this_property": ["HSE06 single point with band energies (32 atoms, 3×3×3 k-mesh, bands at 5 k-points, spin-polarised): 45 s on 16 vCPUs (AMD EPYC)."]}}